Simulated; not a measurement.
{"formula": "TaNb2Mn8Al", "space_group": "P3m1", "property": "altermagnetism and spin splitting", "method": {"name": "r²SCAN", "program": "dft", "known_error": "Its classing of a given order agreed with a second analysis for all 137 antiferromagnets in our tests, so it is as sure as the calculated order and structure."}, "notes": ["The values leave out spin–orbit coupling.", "The remaining notes are on the crystal's structure and ground state.", "A non-collinear magnetic order, of which none was calculated, may be lower.", "r²SCAN can give a metal moments that are too large, or that the real one lacks, and can choose the wrong order."], "caution": "The crystal's structure or ground state is in some doubt; see the notes after the results.", "values": {"is_altermagnet": false, "largest_spin_moment_within_a_sphere_μB": 2.8}, "structure": {"cell": {"a": 4.971, "c": 7.929}, "sites": [["Ta", "1a", 0, 0, 0], ["Nb", "1a", 0, 0, 0.3578], ["Nb", "1b", "1/3", "2/3", 0.8548], ["Mn", "1c", "2/3", "1/3", 0.4292], ["Mn", "1c", "2/3", "1/3", 0.9298], ["Mn", "3d", 0.4952, 0.5048, 0.1786], ["Mn", "3d", 0.8387, 0.1613, 0.6763], ["Al", "1b", "1/3", "2/3", 0.4904]], "relaxed_in": "r²SCAN", "starting_structure": "a calculated one, made by putting other elements into a structure from the Materials Project or the Crystallography Open Database and relaxing it with the learned potential PET-OMat"}, "ground_state": {"method": "r²SCAN", "program": "dft", "energy_above_hull_meV_per_atom": 31, "magnetic_order": "antiferromagnetic"}, "notes_on_the_results": {"notes": ["In the calculated order, spins are opposed in 2/3 of the Mn4–Mn4 pairs at 2.40 Å and in 2/3 of the Mn3–Mn3 pairs at 2.41 Å. An element's sites are numbered as they come in the structure. The real crystal's pattern can be another.", "It isn't an altermagnet, since a translation takes one spin's atoms to the other's, which makes the two spins' bands the same at every k-point. None of the orders that were searched is one.", "The remaining notes are on the crystal's structure and ground state.", "In its magnetic order, a distortion strains the crystal by up to 1.3% and shifts atoms by up to 0.09 Å, which is averaged out in the structure that is given."]}}